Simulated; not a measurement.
{"material": "Pt2B", "space_group": "P6_3/mmc (194)", "method": "Plane-wave PAW DFT in our DFT code, on a perfect, fully ordered crystal, which may really be disordered, or stable only at another pressure or temperature. The main method, r²SCAN, relaxed it at 0 K within its space group, and searched its primitive cell for a lower electronic or magnetic state. Its Fermi surface is in r²SCAN, PBEsol, LAK (the meta-GGA of Lebeda, Aschebrock and Kümmel), HSE06 and r²SCAN with spin–orbit coupling, all from that structure and any moments, with no further search. Spin–orbit coupling is left out unless it's named. The interpolated bands were cut into sheets at a row of energies, for a thermal mean at 295 K, and Chambers's formula was summed over the electrons' semiclassical orbits on them, without magnetic breakdown. Except in any section on phonons, the scattering isn't calculated. Every state is assumed to have either the same mean free path λ or the same relaxation time, whose size then cancels from the weak-field Hall coefficient. In r²SCAN with spin–orbit coupling the sheets are the program's coarser ones, since the run with the usual ones failed. The Hall tensors for assumed scattering in r²SCAN with spin–orbit coupling, at 295 K, and any bands' parts of them, come instead from further runs, in which our own code summed the weak-field limit of Chambers's formula over the sheets' triangles, with no orbits. Those sheets were cut at the usual accuracy, though in r²SCAN with spin–orbit coupling without the program's optional refinement.", "definitions": "The Hall tensor R is that of E = (R B) × J, and is negative for electrons. Its mean is a third of its trace. The Hall density is 1/|eR|, from that mean, and counts the carriers only for a single round pocket. ρλ is the resistivity times an equal path, and its mean is that of the mean conductivity. The Hall mobility is the size of the mean R over the mean resistivity, so in an anisotropic metal it mixes directions. It's left out where the anisotropy is extreme, or puts it above the mobility for every choice of axes. The ballistic conductance is per area of the named plane. x lies along a, y in the plane of a and b, and z at right angles to both.", "tests": "Our tests, as shares of a Hall tensor's largest component (or of 0.5e-10 m³/C, if that is more), for assumed scattering: in the main method, finer meshes and sheets moved about 4,000 metals' tensors at 0 K by a median 0.3%, about one in 100 by over 10%, and the worst by 56%. Our own sum over the triangles stands in for the orbits where the usual sheets failed, where ρλ differs over tenfold between directions, or where the tensors at 0 and 295 K lie very far apart. In PBEsol, VASP with BoltzTraP2 repeated 131 cells of up to 8 atoms within a median 2.5% for equal paths and 5% for equal times, though a tenth were over about 20% off, and the worst 73%. The finer settings moved the mean transverse magnetoresistance at 100 T nm by a median 0.3% of itself and up to 20%, where it's over 0.001%. HSE06's k-mesh is twice as coarse as the others', and neither it nor the phonons' meshes were tested.", "lab_check": "Our Hall coefficients missed their lab check, which was fixed beforehand for equal paths. In 15 nonmagnetic compounds at room temperature, two of them silicides and none an aluminide, the main method's differed from the measured ones by a median 59%, with one sign wrong, and 5 of 14 elements' signs were wrong too. For equal times the compounds' differed by 57%, with no sign wrong. With the phonons' own scattering they differed by 39%, with no sign wrong, in the 14 that gave a value. Most of the measurements are of films or were read off figures, and three doubtful ones were left out. Other studies of three of our worst misses, which we looked for only afterwards, differ from those used by up to tenfold and lie nearer to ours, so these figures may overstate our errors up to twofold.", "doubts": ["Some of these results are doubtful; see the notes after them."], "with_the_phonons'_scattering": {"method": "The linearised Boltzmann equation was solved at 295 K, at each functional's own 0 K lattice and without spin–orbit coupling, with harmonic phonons and their couplings from density-functional perturbation theory. It leaves out thermal expansion, anharmonicity, defects and all other scattering. The mean free path is ρλ over the resistivity, averaged over three axes.", "no_result": {"r²SCAN": "Its harmonic phonons have imaginary modes, of up to 2.8i meV, beside which the scattering has no converged value."}}, "Hall_coefficient_at_295_K_for_assumed_scattering_1e-10_m3_C": {"r²SCAN": {"equal_mean_free_paths": {"field along a": 1.33, "field along c": 0.758, "mean": 1.14}, "equal_relaxation_times": {"field along a": 0.286, "field along c": 1.16, "mean": 0.576}}, "PBEsol": {"equal_mean_free_paths": {"field along a": 1.46, "field along c": 0.426, "mean": 1.11}, "equal_relaxation_times": {"field along a": 0.366, "field along c": 0.99, "mean": 0.574}}, "LAK": {"equal_mean_free_paths": {"field along a": 1.27, "field along c": 1.16, "mean": 1.23}, "equal_relaxation_times": {"field along a": 0.244, "field along c": 1.2, "mean": 0.564}}, "HSE06": {"equal_mean_free_paths": {"field along a": 1.14, "field along c": 1.11, "mean": 1.13}, "equal_relaxation_times": {"field along a": 0.235, "field along c": 1.6, "mean": 0.689}}, "r²SCAN with spin–orbit coupling": {"equal_mean_free_paths": {"field along a": 1.72, "field along c": 0.375, "mean": 1.27}, "equal_relaxation_times": {"field along a": 0.195, "field along c": 0.66, "mean": 0.35}}}, "its_mean_for_equal_paths": {"sign": "All 5 methods with a value have it positive, though they share that assumption.", "range_across_methods_1e-10_m3_C": 0.16, "as_percent_of_their_mean_size": 14.0}, "from_that_mean": {"r²SCAN": {"sign": "as of holes", "Hall_density_1e22_per_cm3": 5.47, "Hall_density_per_atom": 0.699, "Hall_mobility_for_each_nm_of_path_cm2_V_s": 1.31}, "PBEsol": {"sign": "as of holes", "Hall_density_1e22_per_cm3": 5.61, "Hall_density_per_atom": 0.717, "Hall_mobility_for_each_nm_of_path_cm2_V_s": 1.31}, "LAK": {"sign": "as of holes", "Hall_density_1e22_per_cm3": 5.06, "Hall_density_per_atom": 0.647, "Hall_mobility_for_each_nm_of_path_cm2_V_s": 1.39}, "HSE06": {"sign": "as of holes", "Hall_density_1e22_per_cm3": 5.51, "Hall_density_per_atom": 0.705, "Hall_mobility_for_each_nm_of_path_cm2_V_s": 1.28}, "r²SCAN with spin–orbit coupling": {"sign": "as of holes", "Hall_density_1e22_per_cm3": 4.92, "Hall_density_per_atom": 0.629, "Hall_mobility_for_each_nm_of_path_cm2_V_s": 1.33}}, "by_band_in_r²SCAN_for_equal_paths": {"about": "The bands near the Fermi level, upwards in energy, but for those with next to no part. Two that a screw axis sticks together on a face of the zone count as one.", "bands": [{"percent_of_the_conductivity": 40.7, "part_of_the_mean_Hall_coefficient_1e-10_m3_C": 1.47}, {"percent_of_the_conductivity": 59.3, "part_of_the_mean_Hall_coefficient_1e-10_m3_C": -0.327}]}, "magnetoresistance": {"about": "The rise of the resistivity in a field, in % and to no finer than 0.001, for equal paths. It depends only on the field times the path. A mean is over fields and currents along x, y and z. These values have no lab check.", "transverse_mean": {"r²SCAN": {"100 T nm": 0.89, "1000 T nm": 27.0}, "PBEsol": {"100 T nm": 0.9, "1000 T nm": 27.0}, "LAK": {"100 T nm": 0.91, "1000 T nm": 27.0}, "HSE06": {"100 T nm": 0.79, "1000 T nm": 26.0}, "r²SCAN with spin–orbit coupling": {"100 T nm": 0.86, "1000 T nm": 29.0}}, "longitudinal_mean": {"r²SCAN": {"100 T nm": 0.36, "1000 T nm": 8.8}, "PBEsol": {"100 T nm": 0.38, "1000 T nm": 9.0}, "LAK": {"100 T nm": 0.36, "1000 T nm": 8.7}, "HSE06": {"100 T nm": 0.28, "1000 T nm": 7.5}, "r²SCAN with spin–orbit coupling": {"100 T nm": 0.31, "1000 T nm": 7.3}}, "in_r²SCAN_at_100_T_nm": {"field along x": {"current along x": 0.42, "current along y": 0.94, "current along z": 0.89}, "field along y": {"current along x": 0.94, "current along y": 0.44, "current along z": 0.89}, "field along z": {"current along x": 0.83, "current along y": 0.83, "current along z": 0.23}}}, "Fermi_surface": {"r²SCAN": {"rho_lambda_1e-16_ohm_m2": {"along a": 8.18, "along c": 9.94, "mean": 8.7}, "mean_speed_1e5_m_s": 6.27, "ballistic_conductance_1e15_S_m2": {"(0001)": 0.733, "(10-10)": 0.868, "(11-20)": 0.9, "(10-11)": 0.871}}, "PBEsol": {"rho_lambda_1e-16_ohm_m2": {"along a": 7.91, "along c": 9.96, "mean": 8.5}, "mean_speed_1e5_m_s": 5.81, "ballistic_conductance_1e15_S_m2": {"(0001)": 0.739, "(10-10)": 0.892, "(11-20)": 0.929, "(10-11)": 0.894}}, "LAK": {"rho_lambda_1e-16_ohm_m2": {"along a": 8.44, "along c": 9.95, "mean": 8.89}, "mean_speed_1e5_m_s": 6.4, "ballistic_conductance_1e15_S_m2": {"(0001)": 0.726, "(10-10)": 0.845, "(11-20)": 0.875, "(10-11)": 0.849}}, "HSE06": {"rho_lambda_1e-16_ohm_m2": {"along a": 8.37, "along c": 9.93, "mean": 8.83}, "mean_speed_1e5_m_s": 7.37, "ballistic_conductance_1e15_S_m2": {"(0001)": 0.73, "(10-10)": 0.857, "(11-20)": 0.882, "(10-11)": 0.86}}, "r²SCAN with spin–orbit coupling": {"rho_lambda_1e-16_ohm_m2": {"along a": 8.7, "along c": 11.7, "mean": 9.51}, "mean_speed_1e5_m_s": 5.41, "ballistic_conductance_1e15_S_m2": {"(0001)": 0.605, "(10-10)": 0.802, "(11-20)": 0.836, "(10-11)": 0.804}}}, "at_0_K": {"Hall_coefficient_1e-10_m3_C": {"r²SCAN": {"equal_mean_free_paths": {"field along a": 1.25, "field along c": 0.13, "mean": 0.877}, "equal_relaxation_times": {"field along a": 0.273, "field along c": 1.12, "mean": 0.556}}}, "largest_change_of_a_component_with_finer_meshes_and_sheets_in_r²SCAN": {"equal_mean_free_paths": {"1e-10_m3_C": 0.003, "percent_of_the_largest_component": 0.2}, "equal_relaxation_times": {"1e-10_m3_C": 0.001, "percent_of_the_largest_component": 0.1}}}, "copper_calculated_likewise": {"Hall_coefficient_at_295_K_1e-10_m3_C": {"with_the_phonons'_scattering": {"r²SCAN": -0.399, "PBEsol": -0.389, "RPBE": -0.477}, "equal_mean_free_paths": {"r²SCAN": -0.357, "PBEsol": -0.358, "LAK": -0.35, "HSE06": -0.375}, "equal_relaxation_times": {"r²SCAN": -0.452, "PBEsol": -0.453, "LAK": -0.444, "HSE06": -0.472}}, "transverse_magnetoresistance_at_100_T_nm_percent": {"r²SCAN": 0.027, "PBEsol": 0.027, "LAK": 0.027, "HSE06": 0.028}}, "structure_in_r²SCAN": {"conventional_cell": {"lengths_A": [2.9281, 2.9281, 10.334], "angles_deg": [90.0, 90.0, 120.0]}, "primitive_vectors_A": [[2.9281, 0.0, 0.0], [-1.4641, 2.5358, 0.0], [0.0, 0.0, 10.334]], "fractional_sites": [["Pt", 0.3333, 0.6667, 0.6162], ["Pt", 0.6667, 0.3333, 0.1162], ["Pt", 0.6667, 0.3333, 0.3838], ["Pt", 0.3333, 0.6667, 0.8838], ["B", 0.3333, 0.6667, 0.25], ["B", 0.6667, 0.3333, 0.75]]}, "notes_on_the_results": {"doubts": ["In HSE06 the program warned of a possible lower state, with a gap or unpaired spins, though true metals can get that warning too. None was searched for.", "Its lattice has imaginary harmonic phonons at 295 K in r²SCAN, of up to 2.8i meV. Whether the real crystal keeps this structure wasn't calculated."]}, "run_times": ["r²SCAN relaxation of the crystal, with a search for lower electronic states, in our DFT code (6 atoms): 34 s on 32 vCPUs (AMD EPYC).", "r²SCAN Fermi sheets at 295 K, with their orbits in a magnetic field, in our DFT code (6 atoms): 285 s on 16 vCPUs (AMD EPYC).", "r²SCAN Fermi sheets at 0 K, with their orbits in a magnetic field, in our DFT code, 2 runs (6 atoms): 17 to 38 s each on 16 vCPUs (AMD EPYC).", "PBEsol Fermi sheets at 295 K, with their orbits in a magnetic field, in our DFT code (6 atoms): 187 s on 16 vCPUs (AMD EPYC).", "LAK Fermi sheets at 295 K, with their orbits in a magnetic field, in our DFT code (6 atoms): 120 s on 16 vCPUs (AMD EPYC).", "HSE06 Fermi sheets at 295 K, with their orbits in a magnetic field, in our DFT code (6 atoms): 137 s on 16 vCPUs (Intel Xeon).", "r²SCAN with spin–orbit coupling Fermi sheets at 295 K, with their orbits in a magnetic field, in our DFT code, in which at least one calculation stopped for want of memory: 41 s on 16 vCPUs (AMD EPYC).", "r²SCAN with spin–orbit coupling Fermi sheets at 295 K, with their orbits in a magnetic field, in our DFT code (6 atoms): 31 s on 16 vCPUs (AMD EPYC).", "r²SCAN phonons and their Hall coefficient, in our DFT code (6 atoms): 4,885 s on 32 vCPUs (Intel Xeon).", "r²SCAN with spin–orbit coupling Fermi sheets at 295 K, for the sum over their triangles, in our DFT code (6 atoms): 52 s on 16 vCPUs (AMD EPYC)."]}